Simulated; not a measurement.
{"film": "amorphous Ta₃N₅", "guest": "Zn", "method": "Plane-wave PAW DFT in our DFT code, at Γ, in fixed periodic cells with one added atom of the guest. Many starts were proposed by a learned potential, and r²SCAN found every structure here, with a cutoff of 330 eV, coarse grids and a held total spin. Energies are single points at those structures, with a free spin and the program's search for lower electronic states, in r²SCAN, r²SCAN+rVV10 and PBEsol at 570 eV, and in HSE06 and DD-PBE0 at 510 eV. (The cutoffs are smooth, and the program's warnings quote their upper ends, 10% higher.) Another method may prefer another site, spin or path than r²SCAN's. DD-PBE0 is PBE0 with 1/ε∞ of exact exchange, here 0.11. A full shell with a wide gap was tested for a magnetic state only in r²SCAN. There is no spin–orbit coupling, and no thermal or zero-point term. A cell's highest filled and lowest empty Kohn–Sham levels are given where they lie at the guest, shifted for its images, which can put them outside the gap.", "cells": "The film is modelled by 5 periodic cells, with no surface, which were chosen from 8 for a low energy and a wide gap. They were quenched from the melt, with springs to keep hot anions from pairing: 3 by the learned potential NEP89, under 1 GPa, at a median of about 40 K/ps and 2 by the learned potential PET-MAD-S 1.6 at a median of about 300 K/ps. The learned potential PET-MAD-S 1.6 then annealed each briefly and kept whichever of 230 or more local disturbances lowered it, and r²SCAN+rVV10 relaxed it to zero stress. This record uses 2 of them.", "check_against_measurements": "We found no measured energy of solution or charge level to check these against. Ten ions' bonds in silica, two silicate glasses and As₂Se₃ were a mean of 3.7% from those in X-ray absorption, and mostly too long, which missed our mark of 3%. The measured ions have compensating charges nearby, which these lack, and six are in a glass of another composition.", "known_errors": "Cells scatter by a median 0.14 eV, and in 10 trials another seed's first search moved the stablest energy by a mean of 0.15 eV (each about 6% of a typical one), and at worst by 0.65 eV. In cells four times as large, 9 energies at charge +1 moved by a mean of 0.02 eV (about 1%), 16 at +2 by 0.10 eV (2%), and 10 at higher charges by 0.25 eV (5%), and at worst by 0.53 eV. About a tenth of charged sites have a potential that is centred away from the guest, and can be further off. VASP's r²SCAN, at the same structures, differed from 21 energies of solution by a mean of 0.04 eV (1.5%). A search twice as hard found a site over 0.1 eV lower for 16 of 81 charges, and ended that much higher for 3. Real films have rarer and deeper sites, and other defects, than a few small cells do, and their density may differ.", "film_alone": {"atoms_in_a_cell": {"N": 70, "Ta": 42}, "density_g_per_cm3": 10.28, "r²SCAN_permittivity_at_Γ_as_a_median_of_three_cells": {"static": 42.15, "optical": 8.98}, "gap_at_Γ_eV": {"r²SCAN": 1.71, "r²SCAN+rVV10": 1.7, "PBEsol": 1.41, "HSE06": 2.33, "DD-PBE0": 2.14}}, "definitions": "An energy of solution is that of moving one atom from its own crystal (hcp Zn, relaxed in each semilocal method on a dense mesh), or from the vacuum, to the lowest site found in a cell. Any electrons go to or from the middle of that method's gap. A real contact sets another Fermi level, and each eV higher adds the charge × 1 eV, so a negative energy needn't mean that the metal dissolves. A charge is the whole cell's, and needn't be the guest's oxidation state. Its images are corrected by Kumagai and Oba's scheme. Charges from 0 to +2 were tried. A learned potential relaxed over 100 starts in a cell, in its voids and its bonds, and at each charge r²SCAN relaxed the lowest few and some others. In cell 2 r²SCAN also started from low sites found there for Co. The guest replaces no atom, so a slow reaction with the film could end lower. A charge has values only if r²SCAN leaves no loose electron, hole or spin in the film in at least half of the cells, though the film's own bonds may take up or give a pair of electrons. A level under 0 or over the gap lies in a band. Two of the film's atoms count as bonded up to 0.33 Å over their covalent radii's sum, unless both are Si, Ge, B or P and they share two or more N, O or C neighbours. A bond is listed as broken or made only if their distance also changes by over 0.5 Å, and a metal's contacts with metals, Si or Ge aren't listed.", "stablest_charge_at_mid-gap": {"r²SCAN": "+2", "r²SCAN+rVV10": "+2", "PBEsol": "+2", "HSE06": "+2", "DD-PBE0": "+2"}, "its_mean_energy_of_solution_eV": {"from_its_crystal": {"r²SCAN": -1.58, "r²SCAN+rVV10": -1.76, "PBEsol": -1.55}, "from_the_free_atom": {"r²SCAN": -3.06, "r²SCAN+rVV10": -3.44, "PBEsol": -3.14, "HSE06": -2.99, "DD-PBE0": -2.64}}, "methods_agree_on": {"the_sign_from_its_crystal": true, "the_sign_from_the_free_atom": true}, "by_charge": {"+2": {"mean_from_its_crystal_eV": {"r²SCAN": -1.58, "r²SCAN+rVV10": -1.76, "PBEsol": -1.55}, "mean_from_the_free_atom_eV": {"r²SCAN": -3.06, "r²SCAN+rVV10": -3.44, "PBEsol": -3.14, "HSE06": -2.99, "DD-PBE0": -2.64}, "r²SCAN_lowest_sites": {"cell 1": {"from_its_crystal_eV": -1.62, "charge_correction_in_that_eV": 0.21, "film's_bonds_changed": "none", "neighbours_Å": "N 2.02, N 2.07, N 2.10", "guest's_Bader_charge_e": 1.19, "cell's_moment_μB": 0, "atoms_within_3.6_Å_of_the_guest_xyz": "N 1.76 0.30 -0.93; N -0.31 -1.32 1.56; N -1.41 1.36 -0.78; N -2.34 -1.20 -0.67; N 1.30 2.49 0.94; Ta -2.94 0.48 0.12; N -2.36 0.66 1.96; Ta 0.36 -3.14 1.07; Ta 2.89 -1.38 -0.97; N -0.96 -3.29 -0.56; Ta 2.55 2.28 -0.62; N 1.80 -2.95 -0.65; Ta -1.03 2.72 -2.01; Ta -1.28 -0.71 3.22"}, "cell 2": {"from_its_crystal_eV": -1.55, "charge_correction_in_that_eV": 0.13, "film's_bonds_changed": {"broken": {"Ta–N": 12}, "made": {"Ta–N": 12}}, "neighbours_Å": "N 1.95, N 1.97, N 1.99, N 2.08", "guest's_Bader_charge_e": 1.15, "cell's_moment_μB": 0, "atoms_within_3.6_Å_of_the_guest_xyz": "N 0.02 -1.72 0.91; N -0.61 1.70 -0.78; N 1.06 -0.90 -1.42; N 1.05 1.47 1.04; Ta 1.89 -2.08 0.19; N -1.72 1.22 1.91; Ta -2.40 1.64 -0.02; Ta 0.16 1.05 2.75; N 2.64 -0.72 1.34; Ta 1.31 2.77 -0.56; N -3.18 -0.32 0.24; Ta 0.18 -2.38 -2.42; Ta 1.71 0.20 -2.96; N 1.50 2.04 -2.38; Ta -0.89 1.93 -2.82; N -1.92 -2.01 -2.19; N 0.36 -0.75 3.48; N -2.74 0.95 -2.13"}}}}, "charges_with_no_value": {"0": "In r²SCAN an electron lies in the film, away from the guest, in most or all of the cells.", "+1": "In r²SCAN an electron lies in the film, away from the guest, in most or all of the cells."}, "doubts": ["Some of these results are doubtful; see the notes after them."], "notes_on_the_results": {"doubts": ["At charge +2 in cell 2, the film ends 0.48 eV lower in r²SCAN once the guest is taken out again, and that gain isn't counted."]}, "run_times": ["the guest's starting places, by geometry alone, 2 runs: 11 s each on 4 vCPUs (Intel Xeon).", "relaxations with a learned potential, and not DFT, 12 runs (113 atoms): 5 to 26 s each on one shared H100.", "relaxations at each charge, in r²SCAN at the searches' cutoff, in our DFT code, 2 runs (113 atoms): 1,543 to 1,923 s each on 8 vCPUs (Intel Xeon).", "single points in r²SCAN, then r²SCAN+rVV10, then PBEsol, with the search for lower states, in our DFT code, 4 runs (112 to 113 atoms): 168 to 220 s each on 8 vCPUs (AMD EPYC, AMD EPYC 9755).", "single points in HSE06, then DD-PBE0, with the search for lower states, in our DFT code, 2 runs (112 atoms): 21 to 22 s each on one H200.", "relaxations of the film with the guest taken out, in r²SCAN at the searches' cutoff, in our DFT code, 3 runs (112 atoms): 98 to 223 s each on 4 vCPUs (AMD EPYC, AMD EPYC 9755).", "single points in HSE06, then DD-PBE0, with the search for lower states, in our DFT code, 2 runs (113 atoms): 18 to 19 s each on one H100.", "relaxations at each charge, in r²SCAN at the searches' cutoff, in our DFT code (113 atoms): 103 s on 4 vCPUs (AMD EPYC 9755).", "single points in r²SCAN, with the search for lower states, in our DFT code, 2 runs (112 atoms): 118 to 344 s each on 8 vCPUs (AMD EPYC 9755).", "the free atom in r²SCAN, in our DFT code (1 atoms): 19 s on 8 vCPUs (AMD EPYC).", "the free atom in r²SCAN+rVV10, in our DFT code (1 atoms): 18 s on 8 vCPUs (AMD EPYC).", "the free atom in PBEsol, in our DFT code (1 atoms): 8 s on 8 vCPUs (AMD EPYC).", "the free atom in HSE06, in our DFT code (1 atoms): 29 s on 8 vCPUs (AMD EPYC).", "the free atom in DD-PBE0, in our DFT code (1 atoms): 30 s on 8 vCPUs (AMD EPYC).", "the guest's own crystal, relaxed in r²SCAN, in our DFT code (2 atoms): 11 s on 8 vCPUs (AMD EPYC).", "the guest's own crystal, relaxed in r²SCAN+rVV10, in our DFT code (2 atoms): 12 s on 8 vCPUs (AMD EPYC).", "the guest's own crystal, relaxed in PBEsol, in our DFT code (2 atoms): 8 s on 8 vCPUs (AMD EPYC)."]}